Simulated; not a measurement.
{"formula": "Sr2ZrO4", "space_group": "I4/mmm", "property": "infrared spectrum", "method": {"name": "r²SCAN, from the harmonic vibrations at Γ and the Born charges", "program": "dft", "known_error": "In our tests of r²SCAN on 200 measured infrared and Raman lines of 41 crystals, half of the frequencies were within 1.6% and nine in ten within 7%, soft ones worst, but no intensity was compared with a measurement."}, "notes": ["By symmetry, the optical modes are 2A1g + 2Eg, seen in Raman spectra alone; 3A2u + 4Eu, seen in infrared spectra alone; and B2u, seen in neither.", "Only a few kinds of bond are examined in naming a mode's motion, so it may also stretch others.", "The lines are at their harmonic, transverse frequencies. Stability away from Γ wasn't calculated. Intensities are areas, averaged over directions and for a mole of the formula as it's written. A relative one has the largest as 100, and is null where symmetry forbids the line. Brackets give the direction of the field that is absorbed. Only the main shares of the kinetic energy are given.", "The remaining notes are on the crystal's structure and ground state.", "The gap in r²SCAN is typically 20 to 30% too narrow, by our tests."], "caution": "Some of these results are doubtful; see the notes after them.", "structure": {"cell": {"a": 4.12, "c": 12.752}, "sites": [["Sr", "4e", 0, 0, 0.3528], ["Zr", "2a", 0, 0, 0], ["O", "4c", 0, 0.5, 0], ["O", "4e", 0, 0, 0.1653]], "relaxed_in": "r²SCAN", "starting_structure": "a calculated one from the Materials Project"}, "values": {"infrared_active_lines": 7, "strongest_line_cm-1": 593, "its_intensity_km_per_mol": 2148, "total_intensity_km_per_mol": 7372, "highest_polar_longitudinal_frequency_cm-1": 738, "lines": [{"frequency_cm-1": 24, "symmetry": "Eu (⊥ c)", "relative_intensity": 61, "raman_active": false, "kinetic_energy": "O 68%, Sr 29%"}, {"frequency_cm-1": 68, "symmetry": "Eg", "relative_intensity": null, "raman_active": true, "kinetic_energy": "Sr 91%"}, {"frequency_cm-1": 149, "symmetry": "Eu (⊥ c)", "relative_intensity": 5, "raman_active": false, "kinetic_energy": "O 78%"}, {"frequency_cm-1": 176, "symmetry": "A2u (∥ c)", "relative_intensity": 15, "raman_active": false, "kinetic_energy": "Sr 44%, O 32%, Zr 24%"}, {"frequency_cm-1": 203, "symmetry": "A1g", "relative_intensity": null, "raman_active": true, "kinetic_energy": "Sr 100%"}, {"frequency_cm-1": 214, "symmetry": "Eu (⊥ c)", "relative_intensity": 64, "raman_active": false, "kinetic_energy": "Zr 55%, O 40%"}, {"frequency_cm-1": 217, "symmetry": "B2u", "relative_intensity": null, "raman_active": false, "kinetic_energy": "O 100%"}, {"frequency_cm-1": 225, "symmetry": "Eg", "relative_intensity": null, "raman_active": true, "kinetic_energy": "O 91%"}, {"frequency_cm-1": 309, "symmetry": "A2u (∥ c)", "relative_intensity": 55, "raman_active": false, "kinetic_energy": "O 51%, Zr 48%"}, {"frequency_cm-1": 477, "symmetry": "A2u (∥ c)", "relative_intensity": 43, "raman_active": false, "kinetic_energy": "O 98%", "motion": "stretches Zr–O"}, {"frequency_cm-1": 592, "symmetry": "A1g", "relative_intensity": null, "raman_active": true, "kinetic_energy": "O 100%", "motion": "stretches Zr–O"}, {"frequency_cm-1": 593, "symmetry": "Eu (⊥ c)", "relative_intensity": 100, "raman_active": false, "kinetic_energy": "O 96%", "motion": "stretches Zr–O"}]}, "ground_state": {"method": "r²SCAN", "program": "dft", "energy_above_hull_meV_per_atom": 34, "magnetic_order": "none"}, "notes_on_the_results": {"notes": ["The Born charges, as means over directions and each element's atoms, are 2.45 for Sr, 5.58 for Zr and −2.62 for O. A line's dipole needn't follow from the mean Born charges, since their principal values run from −4.68 to −1.66 for O.", "The polar mode at 24 cm⁻¹ is so soft that a small error in the forces would move it far.", "The lowest vibration at Γ, at 24 cm⁻¹, is too near zero to tell whether the crystal would distort.", "The remaining notes are on the crystal's structure and ground state.", "Another structure of this formula, one built by analogy in space group P4_2/ncm, lies 20 meV per atom below the crystal."]}, "run_times": {"this_property": ["r²SCAN DFPT Γ-point phonons, permittivity and Born charges with their ground state (7 atoms, 100 k-points, further k-points of its own for the field's response): 36 s on 4 vCPUs (AMD EPYC)."]}}